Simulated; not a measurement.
{"formula": "Tb2Pt9Ge3", "space_group": "C2/c", "property": "Bader charges", "method": {"name": "r²SCAN, with Bader's analysis of the density", "program": "our DFT code", "known_error": "In our tests on ten compounds of lanthanides with 4f in the core, our DFT code's charge on the lanthanide was 0.03 to 0.08 e higher than VASP's, and no other element's differed by more."}, "notes": ["Sites are numbered by element in the order of the structure's list, and are given only where an element's atoms differ by 0.05 e or more.", "A Bader charge is not an oxidation state: in a salt it's usually smaller, and in an alloy it also counts how the atoms share the space.", "Our own script averages the atoms' charges, and gives any maximum of the density on a bond between two like atoms of a non-metal or metalloid to those atoms.", "Electrons between the atoms, as in an electride, count as an atom's unless the density has a maximum there.", "The values leave out spin–orbit coupling.", "The remaining notes are on the crystal's structure and ground state.", "Tb is calculated as trivalent, with its 4f electrons held in the core, so their moment and levels are left out. Its PAW file is pslibrary's, regenerated with an added f projector that was set by agreement with VASP.", "The ground state's values with spin–orbit coupling are our DFT code's without it, plus the changes that VASP finds in r²SCAN, since our DFT code can't add it with our PAW files that hold 4f electrons in the core."], "structure": {"cell": {"a": 13.422, "b": 7.786, "c": 10.068, "beta": 116.76}, "sites": [["Tb", "8f", 0.169, 0.0852, 0.2514], ["Pt", "4e", 0, 0.3656, 0.25], ["Pt", "8f", 0.0599, 0.0834, 0.9246], ["Pt", "8f", 0.1055, 0.3075, 0.742], ["Pt", "8f", 0.1125, 0.4114, 0.0774], ["Pt", "8f", 0.2224, 0.4189, 0.4209], ["Ge", "4c", 0.25, 0.25, 0], ["Ge", "8f", 0.09, 0.2282, 0.4974]], "relaxed_in": "r²SCAN", "starting_structure": "a calculated one from the Materials Project"}, "values": {"mean_charges_e": {"Tb": 1.77, "Pt": -0.63, "Ge": 0.7}, "charges_of_unlike_sites_e": {"Pt1": -0.57, "Pt2": -0.73, "Pt3": -0.57, "Pt4": -0.52, "Pt5": -0.72}, "mean_basin_volumes_Å3": {"Tb": 14.6, "Pt": 18.8, "Ge": 12.0}}, "ground_state": {"method": "r²SCAN", "program": "our DFT code", "energy_above_hull_meV_per_atom": 19, "magnetic_order_without_4f_moments": "none"}, "run_times": {"this_property": ["Our DFT code, r²SCAN single point with Bader charges (28 atoms, 192 k-points): 55 s on 16 vCPUs (AMD EPYC)."]}}